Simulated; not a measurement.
{"formula": "CaCuTeF", "space_group": "P4/nmm", "property": "relaxed structure and formation energy", "method": {"name": "r²SCAN", "program": "dft", "known_error": "On compounds other than oxides and halides in our tests, it missed measured formation enthalpies by 0.06 eV per atom and volumes by 1.6% on average. Its competing phases and elements may have used one too. Put on one zero, their energies agreed within 0.13 meV per atom in nine of ten, but about one magnetic run in fifty ended in another state."}, "notes": ["A learned potential took the relaxation's first steps, and DFT finished it. No distortion of lower symmetry was looked for, except any that an order of spins or orbitals brings, so the crystal may be unstable against one.", "The values with spin–orbit coupling rest on a further run, with no atom moved. All the others leave it out.", "The hull is built from a list of measured and predicted phases of these elements, in the same method. Most of those were relaxed by a learned potential and then loosely by DFT, which in a few left the potential's cell as it was.", "In our tests the cohesive energies of 22 transition metals missed by 0.4 eV per atom on average, and a compound carries its elements' errors in proportion.", "The formation energy is relative to fcc Ca, fcc Cu, trigonal Te and F₂ molecules.", "Our list of phases has no other structure of this formula, so none was compared.", "r²SCAN puts Cu's and Ag's filled d levels too high, so such a compound's gap is typically 0.6 to 1.1 eV too narrow, and can close.", "With spin–orbit coupling a gap in r²SCAN is usually too narrow, so it needn't be nearer the real one than the gap without."], "structure": {"origin_choice": 2, "cell": {"a": 4.064, "c": 9.116}, "sites": [["Ca", "2c", 0.25, 0.25, 0.364], ["Cu", "2a", 0.75, 0.25, 0], ["Te", "2c", 0.25, 0.25, 0.8142], ["F", "2b", 0.75, 0.25, 0.5]], "relaxed_in": "r²SCAN", "before_relaxation": {"source": "a calculated one from the Alexandria database", "space_group": "P4/nmm", "origin_choice": 2, "cell": {"a": 4.089, "c": 9.177}, "sites": [["Ca", "2c", 0.25, 0.25, 0.3621], ["Cu", "2a", 0.75, 0.25, 0], ["Te", "2c", 0.25, 0.25, 0.8139], ["F", "2b", 0.75, 0.25, 0.5]]}}, "values": {"formation_energy_eV_per_atom": -2.052, "energy_above_hull_meV_per_atom": 49, "cohesive_energy_eV_per_atom": 4.33, "band_gap_eV": 2.22, "gap_is_direct": false, "least_direct_gap_eV": 2.25, "density_g_per_cm3": 5.52, "volume_Å3_per_atom": 18.82, "magnetic_order": "none", "formation_energy_with_spin_orbit_eV_per_atom": -2.047, "band_gap_with_spin_orbit_eV": 2.06, "least_direct_gap_with_spin_orbit_eV": 2.09, "dimensions_of_bonding": 3, "is_polar": false, "nearest_neighbours_Å": {"Ca–F": 2.38, "Cu–Te": 2.65}, "neighbours": {"Ca": "4 F at 2.38 Å and 4 Te at 3.30 Å [CaF₄Te₄ square antiprism]", "Cu": "4 Te at 2.65 Å and 4 Cu at 2.87 Å [CuTe₄ tetrahedron, angles 100 to 114°]", "Te": "4 Cu at 2.65 Å and 4 Ca at 3.30 Å", "F": "4 Ca at 2.38 Å"}, "shortest_distances_of_other_pairs_Å": {"Ca–Ca": 3.8, "Ca–Cu": 3.89}, "lowest_mixture_of_other_formulas": [{"formula": "CaF2", "space_group": "Fm-3m", "share_of_atoms": 0.375, "formation_energy_eV_per_atom": -4.245, "structure_is_from": "the Materials Project"}, {"formula": "Cu7Te4", "space_group": "P-3m1", "share_of_atoms": 0.344, "formation_energy_eV_per_atom": -0.081, "structure_is_from": "OQMD"}, {"formula": "CaTe", "space_group": "Fm-3m", "share_of_atoms": 0.25, "formation_energy_eV_per_atom": -1.925, "structure_is_from": "the Materials Project"}, {"formula": "Cu", "share_of_atoms": 0.031}], "energy_above_that_mixture_meV_per_atom": 49}, "notes_on_the_results": {"notes": ["Through its 4 Te and 4 F, Ca shares faces with 4 Ca, edges with 4 Ca and 4 Cu, and corners with 4 Ca and 8 Cu. Through its 4 Te, Cu shares edges with 4 Ca and 4 Cu, and corners with 8 Ca and 4 Cu (Cu–Te–Cu 100°).", "No moments survive from a start with parallel spins.", "The band gap is indirect, from Γ to a point near k = (0.38, 0, 0.5). The least direct gap lies at Γ. Here k is in the reciprocal axes of the conventional cell."]}, "run_times": {"relaxation_and_ground_state": ["The learned potential PET-MAD, first guess at the structure, which DFT may not use (8 atoms): 13 s on 4 vCPUs (AMD EPYC).", "r²SCAN single point, 3 runs (8 atoms): from 4 s (75 k-points) to 11 s (64 k-points, spin-polarised) on 4 vCPUs (AMD EPYC), summing to 23 s.", "r²SCAN relaxation (8 atoms, 64 k-points, 6 steps): 13 s on 4 vCPUs (AMD EPYC).", "r²SCAN single point with band energies, 3 runs (8 atoms, 64 k-points): from 7 s (bands at 10 k-points) to 12 s (bands at 63 k-points) on 4 vCPUs (AMD EPYC), summing to 27 s.", "r²SCAN+SOC single point with band energies (8 atoms, 75 k-points, bands at 11 k-points): 11 s on 4 vCPUs (AMD EPYC).", "r²SCAN+SOC single point with band energies (8 atoms, 75 k-points, with a search for the band edges over many further k-points): 12 s on 16 vCPUs (AMD EPYC).", "Together these used 9.0 vCPU-minutes."]}}